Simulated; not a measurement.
{"formula": "MgGa2VO6", "space_group": "P1", "property": "magnetic ordering temperature, exchange couplings and magnons", "method": {"name": "r²SCAN+U (U = 1 eV on V) fit to collinear orders' energies, with a classical Monte Carlo", "program": "The DFT code and UppASD 6.0.2", "known_error": "On oxides and fluorides with a U it was mostly too low, and came within a quarter of the measured ordering temperature for 7 of 9 in our first test but only 1 of 11 in a second, where it gave 0.1 to 2 times the measured one, and it was far too high for a ferromagnetic iodide."}, "notes": ["These values belong to the calculated collinear order, which may well not be the real one, and another order would have others.", "The couplings are from the energies of collinear orders, with the relaxed crystal held. 20 runs were made, in cells of up to 40 atoms. The k-meshes have 24 to 60 points.", "The Curie–Weiss temperature is much rougher than an ordering temperature, and can have the wrong sign where couplings compete.", "A coupling's neighbours are the number of such pairs that an atom of its first site has, on average.", "With the same couplings, quantum spins S would have mean-field and Curie–Weiss temperatures (S + 1)/S times as large as these classical ones.", "With a U the couplings and magnons may still be too strong. Classical spins order too low, which can hide that in the temperature.", "The remaining notes are on the crystal's structure and ground state.", "r²SCAN+U can choose the wrong magnetic order, or give one to a crystal that really has none.", "A U can give moments to a compound with one d electron that really has none, as it does the metal SrVO₃, and VO₂, whose ions really pair."], "caution": "The crystal's structure or ground state is in some doubt; see the notes after the results.", "values": {"curie_temperature_K": 5.3, "mean_field_temperature_K": 7.9, "curie_weiss_temperature_K": 7.9, "model_keeps_the_order": true, "magnon_bandwidth_meV": 7.7, "spin_wave_stiffness_meV_Å2": 11, "exchange_stiffness_pJ_per_m": 0.04, "mean_spins_with_what_they_induce_μB": {"V": 1.0}, "chief_couplings": [{"pair": "V–V", "distance_Å": 4.94, "neighbours": 2, "J_meV": 0.09}, {"pair": "V–V", "distance_Å": 5.03, "neighbours": 2, "J_meV": 0.48}, {"pair": "V–V", "distance_Å": 5.06, "neighbours": 2, "J_meV": 0.36}, {"pair": "V–V", "distance_Å": 5.33, "neighbours": 2, "J_meV": 0.08}, {"pair": "V–V", "distance_Å": 5.36, "neighbours": 2, "J_meV": 0.05}, {"pair": "V–V", "distance_Å": 5.42, "neighbours": 2, "J_meV": -0.07}, {"pair": "V–V", "distance_Å": 7.24, "neighbours": 2, "J_meV": 0.04}]}, "structure": {"cell": {"a": 4.941, "b": 5.034, "c": 5.33, "alpha": 62.17, "beta": 89.59, "gamma": 60.98}, "sites": [["Mg", "1a", 0, 0, 0], ["Ga", "1a", 0.2962, 0.4176, 0.8699], ["Ga", "1a", 0.7804, 0.4417, 0.359], ["V", "1a", 0.496, 0.0052, 0.4866], ["O", "1a", 0.1, 0.4988, 0.1861], ["O", "1a", 0.2354, 0.8952, 0.6829], ["O", "1a", 0.4109, 0.912, 0.1849], ["O", "1a", 0.5957, 0.2131, 0.6777], ["O", "1a", 0.6891, 0.2236, 0.1905], ["O", "1a", 0.8955, 0.5395, 0.6672]], "relaxed_in": "r²SCAN+U (U = 1 eV on V)", "starting_structure": "a calculated one from the Alexandria database"}, "ground_state": {"method": "r²SCAN+U", "program": "dft", "energy_above_hull_meV_per_atom": 63, "magnetic_order": "ferromagnetic", "kind_of_order_is_decided_in_this_method": false}, "notes_on_the_results": {"notes": ["They are fitted to E = −Σ J e·e over pairs of unit vectors, so a positive J favours parallel spins. There are 7 couplings, out to 7.2 Å, which take in those of longer bonds. The fit misses the energies by 0.01 meV per spin, where those energies span 1.9 meV per spin.", "All of one atom's couplings add up to: V +2.05 meV.", "In the model this order is stable against every small turn, so no spiral, canting or other order lies lower.", "The magnons are from linear spin-wave theory without anisotropy. Their stiffness is the geometric mean of three principal values that run from 2.1 to 35 meV Å².", "The remaining notes are on the crystal's structure and ground state.", "The magnetic order is undecided, since the lowest states are too close to rank with confidence.", "The gap depends on the order: in r²SCAN+U and on the same k-points, another state, with opposed spins and no net moment, has a gap that is 0.12 eV wider."]}, "run_times": {"this_property": ["r²SCAN+U single point, 20 runs (spin-polarised): from 11 s (20 atoms, 60 k-points) to 36 s (40 atoms, 36 k-points) on 16 vCPUs (AMD EPYC), summing to 6.0 min.", "UppASD, classical Heisenberg Monte Carlo temperature scan with the model's ground state and spin waves (1 spin and 7 couplings per cell, supercells of some thousands of spins): 23 s on 16 vCPUs (AMD EPYC).", "Together these used 1.7 vCPU-hours."]}}